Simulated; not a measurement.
{"formula": "Mo2(PO4)(P2O7)", "space_group": "C2", "property": "refractive index and optical absorption", "method": {"name": "r²SCAN+U by independent particles, moved to HSE06's gap, without excitons, local fields, phonons or spin–orbit coupling", "program": "dft", "known_error": "We have no test on magnets, and in our tests on 54 other crystals with direct gaps over 1.2 eV, it missed the refractive index measured below the gap by 3% on average."}, "notes": ["Those differ slightly, which adds to the error of any difference between the runs, and can by itself fail a check.", "In a magnet one shift for all transitions is crude, and those within an ion's own shell, which colour many such crystals, are missing.", "The onsets share the error of HSE06's gap. In our one test on a magnet of a 4d or 5d metal HSE06's gap was about 2 eV wider than the measured one, and in 44 magnetic insulators of 3d metals it missed by 0.7 eV on average.", "The remaining notes are on the crystal's structure and ground state.", "The gap in r²SCAN+U may be too narrow, but a U on Mo or W can also open a gap in a crystal that is really a metal.", "r²SCAN+U can choose the wrong magnetic order, or give one to a crystal that really has none."], "caution": "Some of these results are doubtful; see the notes after them.", "structure": {"cell": {"a": 11.88, "b": 8.754, "c": 9.089, "beta": 113.79}, "sites": [["Mo", "4c", 0.1223, 0, 0.2877], ["Mo", "4c", 0.1283, 0.5206, 0.7887], ["P", "2a", 0, 0.7222, 0], ["P", "2b", 0, 0.8007, 0.5], ["P", "4c", 0.1077, 0.3246, 0.4596], ["P", "4c", 0.1085, 0.2012, 0.9653], ["O", "2a", 0, 0.2792, 0], ["O", "2b", 0, 0.2496, 0.5], ["O", "4c", 0.0498, 0.0934, 0.8242], ["O", "4c", 0.0498, 0.4322, 0.3206], ["O", "4c", 0.0757, 0.8259, 0.1448], ["O", "4c", 0.0804, 0.7106, 0.6449], ["O", "4c", 0.0866, 0.9056, 0.4543], ["O", "4c", 0.0904, 0.6268, 0.9619], ["O", "4c", 0.1765, 0.1928, 0.4256], ["O", "4c", 0.1824, 0.1082, 0.1214], ["O", "4c", 0.1845, 0.3253, 0.9399], ["O", "4c", 0.1911, 0.409, 0.6151]], "relaxed_in": "r²SCAN+U (U = 2.7 eV on Mo)", "starting_structure": "a calculated one from the Materials Project"}, "values": {"refractive_index_at_long_wavelengths": 1.86, "electronic_permittivity": 3.48, "refractive_index_at_589_nm": 1.94, "refractive_index_at_589_nm_by_polarisation": {"at 10° from a": 1.7, "along b": 1.75, "nearly perpendicular to the ab plane": 2.33}, "birefringence_at_long_wavelengths": 0.131, "birefringence_at_589_nm": 0.633, "abbe_number": null, "onset_of_direct_absorption_at_1_per_μm_eV": 1.38, "onset_above_band_gap_eV": 0.03, "onset_of_direct_absorption_at_10_per_μm_eV": 1.48, "direct_absorption_at_589_nm_per_μm": 2.1, "efficiency_of_an_ideal_solar_cell_0.5_μm_thick_by_direct_absorption_percent": 27.1}, "ground_state": {"method": "r²SCAN+U", "program": "dft", "energy_above_hull_meV_per_atom": 20, "magnetic_order": "antiferromagnetic"}, "notes_on_the_results": {"notes": ["Every transition is moved up by 0.22 eV, which makes the least direct gap 1.38 eV, as in HSE06. The band gap in HSE06 is 1.35 eV, and without phonons nothing is absorbed between the two.", "The transition across r²SCAN+U's least direct gap is forbidden or nearly so: its Kane energy 2|p|²/m is under 0.01 eV. No transition at that point up to 3.0 eV higher has a mean Kane energy of 1 eV.", "Some polarisation reaches 1 per μm at 1.38 eV, and each has done so by 1.43 eV. But they don't all reach it at once until 1.62 eV.", "Up to 8 eV, the mean ε₂, smoothed, has peaks of 1.3 at 1.5 eV, 0.74 at 2.2 eV, 0.66 at 3.7 eV and 1.3 at 5.2 eV.", "Light of 589 nm lies above the direct gap, so the index there is the real part of a complex one, which we haven't tested and which can change fast with the wavelength. The mean index rises by 0.0060 from 656 to 486 nm, for an Abbe number of 158.9, which doesn't count, since the crystal absorbs at or near those wavelengths.", "Sunlight (AM1.5G) offers 34.7 mA/cm² above the band gap of 1.35 eV, of which a film 500 nm thick on a mirror, with no reflection at its front, absorbs 28.1. With only the radiative loss of a perfect absorber with that gap, a film's efficiency would be 27.1%.", "HSE06 can hold up moments and open a false gap in a compound of a 4d or 5d metal that is really a metal, as many ruthenates and molybdates are.", "The remaining notes are on the crystal's structure and ground state.", "A U works against bonds between atoms of Mo or W, and favours moments in their place: in our tests with r²SCAN, it removed the pairs of MoO₂'s measured structure, and took the real La₂Mo₂O₇ from 9 to 67 meV per atom above the hull. Here such atoms have moments and lie near enough to bond, so those moments, the structure and any gap may be false, and the crystal may seem more stable than it is."]}, "run_times": {"this_property": ["HSE06 single point with band energies (64 atoms, 9 k-points, bands at 5 k-points, spin-polarised): 3.1 min on 32 vCPUs (AMD EPYC).", "PBEsol+U single point, 2 runs (64 atoms, 4 k-points, spin-polarised): 32 to 37 s each on 4 vCPUs (AMD EPYC).", "PBEsol+U search for the lowest filling of the orbitals (64 atoms, 4 k-points, spin-polarised, light settings): 2.0 min on 16 vCPUs (AMD EPYC).", "HSE06 single point with band energies (64 atoms, 9 k-points, bands at 5 k-points, spin-polarised): 18 min on 32 vCPUs (AMD EPYC).", "r²SCAN+U single point with independent-particle optics, 2 runs (64 atoms, 64 k-points, spin-polarised): 9.9 min (1 k-point for the optics, 121 empty bands) and 78 min (226 empty bands) on 16 vCPUs (AMD EPYC).", "Together these used 35 vCPU-hours."]}}